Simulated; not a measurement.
{"formula": "Sr3Te2S", "space_group": "I4/mmm", "property": "lattice thermal conductivity", "of": {"temperature_K": 300}, "method": {"name": "the phonons' Boltzmann equation with three-phonon, four-phonon and isotope scattering, and wave-like tunnelling between branches, on forces from r²SCAN+rVV10", "program": "The DFT code, phono3py 4.13 and FourPhonon 1.3, with our own scripts for the force constants", "known_error": "In our test of r²SCAN near 300 K on 7 crystals with such strongly damped phonons, it was typically a factor of 1.4 from the measured value, and mostly too low."}, "notes": ["Te and S are ordered here on sites with like surroundings, over which a real sample may mix them at random. The conductivity is the ordered model's. Scattering by disorder is left out, so the disordered alloy's may be several times lower, above all where it mixes unlike masses.", "The conductivity is a mean over directions, for the perfect lattice as it is at 0 K, whether or not that survives to this temperature.", "The force constants were fitted to the forces in 108 randomly displaced supercells, with Born charges found by perturbation theory with r²SCAN.", "The strongest bonds set the cubic forces' share, which says little of a loosely held atom.", "The carriers' medians are weighted by the heat that each mode carries, and that of the free path needn't be the product of the other two. These medians follow whichever modes still carry the heat, so more scattering can raise them.", "Branches are counted from the lowest at each wavevector.", "The phonons' mesh has 1,734 wavevectors, and a listed mode's share of the heat is that of all its equivalent wavevectors together. The modes nearest Γ also stand for the longer waves that the mesh misses, so their shares, and those of the lowest frequencies, depend on the mesh. The four-phonon rates are sampled at random, so the lifetime and share of a mode that is scattered mostly that way can be far off.", "Tunnelling between branches is in the conductivity, and is left out of the shares of the heat and of the medians.", "An element's sites are numbered in the order in which the structure lists them.", "Wavevectors q are in the reciprocal axes of the conventional cell.", "The values leave out spin–orbit coupling.", "The remaining notes are on the crystal's structure and ground state.", "The gap in r²SCAN+rVV10 is typically 20 to 30% too narrow, by our tests.", "With spin–orbit coupling a gap in r²SCAN+rVV10 is usually too narrow, so it needn't be nearer the real one than the gap without."], "caution": "Some of these results are doubtful; see the notes after them.", "values": {"conductivity_W_per_m_K": 3.5, "conductivity_by_axis_W_per_m_K": {"a": 4.1, "b": 4.1, "c": 2.5}, "isotopically_pure_conductivity_W_per_m_K": 3.6, "conductivity_in_100_nm_grains_W_per_m_K": 2.4, "conductivity_by_axis_within_one_100_nm_grain_W_per_m_K": {"a": 2.8, "b": 2.8, "c": 1.5}, "frequency_below_which_heat_is_carried_in_100_nm_grains_cm-1": {"50%": 69, "90%": 109}, "percent_of_heat_by_the_lowest_three_branches_in_100_nm_grains": 43, "lattice_thermal_diffusivity_mm2_per_s": 3.0, "isochoric_heat_capacity_MJ_per_m3_K": 1.19, "heat_carriers": {"median_free_path_nm": 24, "median_speed_km_per_s": 2.0, "median_lifetime_ps": 10, "percent_of_heat_capacity_that_carries_half_the_heat": 2.1}, "frequency_below_which_heat_is_carried_cm-1": {"50%": 44, "90%": 102}, "percent_of_heat_by_frequency_cm-1": {"0 to 20": 22, "20 to 40": 24, "40 to 60": 14, "60 to 80": 11, "80 to 100": 18, "100 to 120": 6, "120 to 140": 3, "over 140": 3}, "percent_of_heat_by_branch": {"1": 35, "2": 15, "3": 10, "4": 5, "5": 5, "6": 6, "7 to 18": 24}, "modes_that_carry_the_most_heat": [{"branch": 1, "at": "q = (1/17, 0, 0)", "equivalent_wavevectors": 4, "frequency_cm-1": 9, "speed_km_per_s": 2.0, "lifetime_ps": 540, "percent_of_heat": 4.8}, {"branch": 1, "at": "q = (1/17, 1/17, 1/3)", "equivalent_wavevectors": 8, "frequency_cm-1": 17, "speed_km_per_s": 1.9, "lifetime_ps": 170, "percent_of_heat": 2.7}, {"branch": 1, "at": "q = (1/17, 1/17, 0)", "equivalent_wavevectors": 4, "frequency_cm-1": 12, "speed_km_per_s": 1.9, "lifetime_ps": 310, "percent_of_heat": 2.3}, {"branch": 1, "at": "q = (0, 0, 1/3)", "equivalent_wavevectors": 2, "frequency_cm-1": 12, "speed_km_per_s": 2.0, "lifetime_ps": 370, "percent_of_heat": 2.3}, {"branch": 2, "at": "q = (0, 0, 1/3)", "equivalent_wavevectors": 2, "frequency_cm-1": 12, "speed_km_per_s": 2.0, "lifetime_ps": 370, "percent_of_heat": 2.3}, {"branch": 2, "at": "q = (1/17, 1/17, 0)", "equivalent_wavevectors": 4, "frequency_cm-1": 12, "speed_km_per_s": 2.0, "lifetime_ps": 230, "percent_of_heat": 1.8}, {"branch": 1, "at": "q = (2/17, 1/17, 0)", "equivalent_wavevectors": 8, "frequency_cm-1": 19, "speed_km_per_s": 1.9, "lifetime_ps": 140, "percent_of_heat": 1.7}, {"branch": 3, "at": "q = (1/17, 0, 1/3)", "equivalent_wavevectors": 8, "frequency_cm-1": 29, "speed_km_per_s": 4.2, "lifetime_ps": 19, "percent_of_heat": 1.6}], "heat_capacity_weighted_anharmonic_linewidth_percent_of_frequency": 5.2, "cubic_forces_at_classical_thermal_displacements_percent_of_harmonic": 18, "four_phonon_percent_of_heat_carrying_phonons_scattering": 20, "tunnelling_percent_of_conductivity": 5}, "structure": {"cell": {"a": 4.589, "c": 19.305}, "sites": [["Sr", "2a", 0, 0, 0], ["Sr", "4e", 0, 0, 0.3433], ["Te", "4e", 0, 0, 0.168], ["S", "2b", 0, 0, 0.5]], "relaxed_in": "r²SCAN+rVV10", "starting_structure": "a calculated one from the Alexandria database"}, "ground_state": {"method": "r²SCAN+rVV10", "program": "dft", "energy_above_hull_meV_per_atom": 64, "magnetic_order": "none"}, "notes_on_the_results": {"notes": ["The conductivity would be 34% higher without four-phonon scattering, and unchanged in the relaxation-time approximation.", "Our own correction for the longest sound waves, which phono3py's mesh samples poorly, gives 8% of the conductivity.", "The grains' walls are taken to scatter every phonon. The conductivity in grains includes 0.19 W/(m K) of tunnelling, which was calculated again with the walls' scattering added to the modes' widths. The values by axis within one grain include tunnelling.", "Tunnelling isn't calculated again for the mean values without four-phonon scattering and with one isotope of each element, but is held at 0.19 W/(m K).", "By the fitted force constants, the lowest optical mode at Γ is 46 cm⁻¹, moving the atoms mostly perpendicular to c, with 61% of its kinetic energy on Te and 39% on Sr (39% on Sr2); and the lowest mode of the waves that double the cell, at the zone-boundary point q = (0, 0, 1), is 31 cm⁻¹, moving the atoms mostly perpendicular to c, with 57% of its kinetic energy on Sr (29% on Sr1 and 28% on Sr2) and 37% on Te. Under 40 cm⁻¹ the fit can be off by tens of cm⁻¹, and can hide a weak instability. A mode can be low because its atoms are heavy, so these shares needn't show which atom is held most loosely.", "At 300 K its phonons are strongly damped. Heat then also shifts their frequencies, which is left out, and can change the value by a third or more.", "A separate calculation of its harmonic spectrum, by frozen waves, found no imaginary mode at its own wavevectors."]}, "run_times": {"this_property": ["Drawing of randomly displaced supercells: 1 s on 4 vCPUs (AMD EPYC).", "r²SCAN+rVV10 single point, 64 runs: from 5 s (24 atoms, 12 k-points) to 41 s (30 atoms, 3×3×3 k-mesh) on 16 vCPUs, summing to 12 min.", "r²SCAN+rVV10 single point, 48 runs: from 11 s (18 atoms, 12 k-points) to 34 s (18 atoms, 16 k-points) on 4 vCPUs, summing to 16 min.", "r²SCAN DFPT permittivity and Born charges with their ground state (6 atoms, 72 k-points, further k-points of its own for the field's response): 47 s on 4 vCPUs (Intel Xeon).", "phono3py and FourPhonon, phonon Boltzmann transport with three-phonon scattering and randomly sampled four-phonon processes, after a fit of force constants to given forces (6 atoms, 1,734 three-phonon q-points): 2.6 min on 16 vCPUs (AMD EPYC).", "Together these used 4.9 vCPU-hours."]}}